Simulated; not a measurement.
{"formula": "TlHg2InBr4", "space_group": "P1", "property": "Bader charges", "method": {"name": "r²SCAN+rVV10, with Bader's analysis of the density", "program": "our DFT code", "known_error": "In our tests on over 100 crystals, our DFT code's and VASP's mean charges of an element differed by 0.01 e in the median, and by about 0.3 e at most, in perchlorates, where our DFT code's match a calculation with all the electrons."}, "notes": ["A Bader charge is not an oxidation state: in a salt it's usually smaller, and in an alloy it also counts how the atoms share the space.", "Our own script averages the atoms' charges, and gives any maximum of the density on a bond between two like atoms of a non-metal or metalloid to those atoms.", "The values leave out spin–orbit coupling.", "The remaining notes are on the crystal's structure and ground state.", "Without spin–orbit coupling, the gap in r²SCAN+rVV10 of a halide of Tl or Pb is typically about 10% too narrow.", "With spin–orbit coupling a gap in r²SCAN+rVV10 is usually too narrow, so it needn't be nearer the real one than the gap without."], "caution": "The crystal's structure or ground state is in some doubt; see the notes after the results.", "structure": {"cell": {"a": 6.764, "b": 6.447, "c": 6.77, "alpha": 88.84, "beta": 98.7, "gamma": 113.58}, "sites": [["Tl", "1a", 0, 0, 0], ["Hg", "1a", 0.1728, 0.5286, 0.1751], ["Hg", "1a", 0.6833, 0.6655, 0.2776], ["In", "1a", 0.5467, 0.2675, 0.7203], ["Br", "1a", -0.1021, 0.3094, 0.6131], ["Br", "1a", 0.2079, -0.0149, 0.5125], ["Br", "1a", 0.55, 0.1221, 1.0733], ["Br", "1a", 0.5162, 0.6438, 0.7375]], "relaxed_in": "r²SCAN+rVV10", "starting_structure": "a calculated one from the Alexandria database"}, "values": {"mean_charges_e": {"Tl": 0.66, "Hg": 0.03, "In": 1.43, "Br": -0.54}, "mean_basin_volumes_Å3": {"Tl": 31.7, "Hg": 36.1, "In": 18.1, "Br": 36.3}}, "ground_state": {"method": "r²SCAN+rVV10", "program": "our DFT code", "energy_above_hull_meV_per_atom": 96, "magnetic_order": "none"}, "notes_on_the_results": {"notes": ["The remaining notes are on the crystal's structure and ground state.", "The crystal's relaxation moved far from the starting structure.", "Started from a learned potential's guess instead, DFT relaxes the crystal into another form, with space group P1 and 33.35 Å³ per atom, which is 4 meV per atom lower."]}, "run_times": {"this_property": ["Our DFT code, r²SCAN+rVV10 single point with Bader charges (8 atoms, 150 k-points): 16 s on 16 vCPUs (Intel Xeon)."]}}